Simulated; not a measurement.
{"formula": "V5S4", "space_group": "I4/m", "property": "dilute substitutional solute", "of": {"solute": "Mn"}, "method": {"name": "r²SCAN supercell, relaxed in a fixed cell and corrected for its strain", "program": "dft", "known_error": "In pure non-magnetic metals, plain r²SCAN missed 22 measured heats of solution by 0.13 eV on average and up to 0.5, 32 changes of volume by 0.6 Å³ and up to 3.8, with transition metals' the worst, and 18 bindings with a vacancy by 0.07 eV and up to 0.2, and all three heats at saturation were 0.3 to 0.7 eV too high; no compound was checked; no magnet was checked in this functional."}, "notes": ["One atom of Mn took the place of one of V or S in an antiferromagnetic supercell of 54 atoms that repeats every 9.6 Å, and the atoms were relaxed in the fixed cell. Each of three unlike sites was calculated.", "An element's sites are numbered in the order in which the structure lists them.", "The remaining notes are on the crystal's structure and ground state.", "r²SCAN can give a metal moments that are too large, or that the real one lacks, and can choose the wrong order."], "structure": {"cell": {"a": 9.061, "c": 3.248}, "sites": [["V", "2a", 0, 0, 0], ["V", "8h", 0.3017, 0.3799, 0], ["S", "8h", 0.0641, 0.2697, 0]], "relaxed_in": "r²SCAN", "starting_structure": "a measured one from the Crystallography Open Database"}, "values": {"replaces": "V", "site": ["V", "2a", 0, 0, 0], "heat_of_solution_from_its_element_eV": 0.52, "chemical_potential_of_the_replaced_atom_for_that_heat_from_its_element_eV": 0.0, "heat_of_solution_at_saturation_eV": 0.97, "change_of_volume_Å3_per_solute_atom": 2.9, "solute_moment_μB": 3.4}, "ground_state": {"method": "r²SCAN", "program": "dft", "energy_above_hull_meV_per_atom": 96, "magnetic_order": "antiferromagnetic"}, "notes_on_the_results": {"notes": ["Its heat of solution on V1 is 0.52 eV, counted from antiferromagnetic δ-Mn (space group Im-3m, lower in r²SCAN than its usual form). By these energies the host lies above a mixture of other phases, and so can't grow in equilibrium. The conditions that those would set stand in for its growth, with a chemical potential, counted from the element at 0 K, of 0.00 eV for V. The heat would be 0.54 eV on V2 and 1.20 eV on S. At saturation the heat on V1 is 0.97 eV, with chemical potentials, counted from the elements at 0 K, of −0.45 eV for Mn and 0.00 eV for V, in equilibrium with elemental V and solid VMn from the Materials Project. The higher the heat at saturation, the less dissolves. The host lies 96 meV per atom above its competing phases of other formulas, and is taken as level with them for the chemical potentials, which is a convention: setting them by the host and some of those phases could move a heat by many times that much.", "With the Mn on V1, relaxing moves the nearest atoms: 4 S by 0.05 Å outwards; 8 V by 0.03 Å inwards. The Mn stays on the site, and as nearest neighbours has 4 S at 2.56 Å and 8 V at 2.63 Å. By the cell's stress and the host's bulk modulus, each atom of Mn would swell the crystal by 2.9 Å³, or 20% of a mean atom's volume. The Mn has a moment of 3.35 μB. A real solute's may fluctuate or be screened, which this calculation can't show, and its size and heat depend on it. The cell has a net moment of 1.41 μB, along the solute's.", "On V2 the Mn would change the volume by +6.2 Å³, has a moment of 3.55 μB, and has 5 S at 2.33 to 2.49 Å and 2 V at 2.73 Å. On S it would change the volume by +1.2 Å³, ends 0.59 Å off the site, has a moment of 3.92 μB, and has 6 V at 2.55 to 2.97 Å and 2 S at 3.06 Å.", "No site between the atoms was calculated. Each cell was relaxed again after the Mn had been pushed 0.3 Å off its place, so that no symmetry could hold it. That gained no more than 0.02 eV. A lower form may still have been missed. Zero-point motion and the entropy of vibrations are left out."]}, "run_times": {"this_property": ["Choice of a supercell: 3 s on 16 vCPUs (Intel Xeon).", "r²SCAN single point (18 atoms, 630 k-points, spin-polarised): 46 s on 16 vCPUs (AMD EPYC).", "r²SCAN single point, 11 runs (spin-polarised): from 42 s (54 atoms, 3×3×3 k-mesh) to 8.4 min (54 atoms, 210 k-points) on 16 vCPUs (AMD EPYC), summing to 31 min.", "r²SCAN relaxation in a fixed cell, 10 runs (54 atoms, 3×3×3 k-mesh, spin-polarised): from 66 s (4 steps) to 4.3 min (7 steps) on 16 vCPUs (AMD EPYC), summing to 26 min.", "Together these used 15 vCPU-hours.", "Its runs, timed or not, include those on the perfect crystal, but not any shared ones behind its elements' energies and its competing phases."]}}